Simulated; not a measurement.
{"formula": "Sr2ScWO6", "space_group": "P2_1/c", "property": "orbital make-up of the electronic states", "method": {"name": "r²SCAN+U (U = 3 eV on W), with Löwdin's projections of the states", "program": "our DFT code", "known_error": "In our tests on eleven compounds of Cr to Ni, VASP's U, which acts on other orbitals than our DFT code's, gave the d states 1 to 9 points more of the valence edge, in one made the lowest empty state another band's, and moved the d states' centre up by up to 0.4 eV and the anion's p down by up to 0.6 in the five where those were compared, while another choice of orbitals often changes a share by 10 to 60% of itself."}, "notes": ["Our DFT code projects the states on free atoms' orbitals, made orthogonal by Löwdin's method, and our own script averages over energy, so counts and shares are approximate.", "A shell's centre is the mean energy of the middle 80% of its filled states, over all its element's atoms, and its marks are the means around their 10% and 90% points. Its count includes its share of the bonds, so a formally empty shell has one too.", "What a shell has below the lowest energy that is counted, as in the 2s bands of N, O and F, is left out, so its count can be short.", "Energies are from the valence-band top, and states are counted down to −12 eV. A shell may have gaps between its marks, so its centre is a mean and needn't be a level. Weight in a distant band can pull a mark far out, and the centre too.", "The U lowers the filled states of the shell that it acts on and raises the empty ones, so these figures depend on its size.", "The shares of the highest filled and the lowest empty state are means over any states that are degenerate with them. Those within 0.3 eV can differ, since a flatter band nearby can outweigh that state.", "The rest of the states lies in shells that aren't named, such as most elements' outer s, or in no orbital, as between the atoms. Most metals' empty p shells aren't projected on, so their neighbours' counts and shares take in part of that weight.", "The empty d shell of Sr is projected on for the shares, and not for the counts.", "The d shells of Sr and Sc are wide enough to take in part of the neighbours' states, so their weight in the filled states can be too high.", "These states are calculated without spin–orbit coupling, which would split W 5d.", "The remaining notes are on the crystal's structure and ground state.", "The gap in r²SCAN+U may be too narrow, but a U on Mo or W can also open a gap in a crystal that is really a metal.", "The magnetic orders were compared without spin–orbit coupling, which is strong on W, and can change which is lowest.", "r²SCAN+U can choose the wrong magnetic order, or give one to a crystal that really has none.", "A U can give moments to a compound with one d electron that really has none, as it does the metal SrVO₃, and VO₂, whose ions really pair."], "caution": "The crystal's structure or ground state is in some doubt; see the notes after the results.", "values": {"filled_shells": {"Sc 3d": {"electrons_per_atom": 1.3, "centre_eV": -4.72, "lower_mark_eV": -6.5, "upper_mark_eV": -2.6}, "W 5d": {"electrons_per_atom": 3.3, "centre_eV": -5.42, "lower_mark_eV": -6.7, "upper_mark_eV": -0.5}, "O 2p": {"electrons_per_atom": 5.1, "centre_eV": -4.23, "lower_mark_eV": -6.3, "upper_mark_eV": -2.7}}, "shares_within_0.3_eV_of_the_valence_band_top_percent": {"W 5d": 51, "O 2p": 37, "Sc 3d": 6, "Sr 4d": 3, "the rest": 3}, "shares_within_0.3_eV_of_the_conduction_band_bottom_percent": {"W 5d": 60, "Sc 3d": 21, "O 2p": 12, "Sr 4d": 4, "the rest": 2}, "shares_of_the_highest_filled_state_percent": {"W 5d": 50, "O 2p": 41, "Sc 3d": 4, "Sr 4d": 3, "the rest": 3}, "shares_of_the_lowest_empty_state_percent": {"W 5d": 56, "Sc 3d": 27, "O 2p": 10, "Sr 4d": 5, "the rest": 2}}, "structure": {"cell": {"a": 5.67, "b": 5.654, "c": 9.85, "beta": 124.75}, "sites": [["Sr", "4e", 0.2462, 0.0214, 0.7479], ["Sc", "2a", 0, 0, 0], ["W", "2d", 0.5, 0, 0.5], ["O", "4e", 0.1945, 0.2144, 0.4722], ["O", "4e", 0.268, 0.7323, 0.4734], ["O", "4e", 0.3064, 0.0082, 0.2546]], "relaxed_in": "r²SCAN+U (U = 3 eV on W)", "starting_structure": "a calculated one from the Alexandria database"}, "ground_state": {"method": "r²SCAN+U", "program": "our DFT code", "energy_above_hull_meV_per_atom": 0, "magnetic_order": "antiferromagnetic"}, "notes_on_the_results": {"notes": ["The remaining notes are on the crystal's structure and ground state.", "The crystal's relaxation began in space group P-1 with 20 atoms in the primitive cell, and ended within 0.03 Å of the higher symmetry of space group P2_1/c.", "The lowest calculated mixture of competing phases rests on the fitted energy of W, with which that metal's compounds are usually off by 0.1 eV for each of its atoms, and seldom by over 0.3. Alloys and other metal-rich compounds of W are left out in r²SCAN+U, and one of them might lower the mixture.", "Relaxing the crystal in its magnetic order failed or led to another order, so its structure is not its own minimum.", "The electrons with a U may settle in several states, and this is the lowest that a search found in this cell."]}, "run_times": {"this_property": ["Our DFT code, r²SCAN+U single point with density of states, 2 runs (40 atoms, 45 k-points, 360-point k-mesh for the density of states, spin-polarised): 4.2 to 4.5 min each on 16 vCPUs (AMD EPYC).", "Of these, the runs added for the analysis of the shells (methods run: r²SCAN+U) used 67 vCPU-minutes.", "Of these, the runs added for the analysis of the band edges (methods run: r²SCAN+U) used 73 vCPU-minutes.", "A calculation may also rest on runs that weren't added for it."]}}